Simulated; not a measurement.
{"formula": "PbCu(HF2)F4", "space_group": "P-1", "property": "relaxed structure and formation energy", "method": {"name": "r²SCAN", "program": "dft", "known_error": "On oxides and halides in our tests, it missed measured formation enthalpies by 0.07 eV per atom and volumes by 1% on average. Its competing phases and elements may have used any of our builds. Put on one zero, their energies agreed within 0.13 meV per atom in nine of ten, but about one magnetic run in fifty ended in another state."}, "notes": ["A learned potential took the relaxation's first steps, and DFT finished it. No distortion of lower symmetry was looked for, except any that an order of spins or orbitals brings, so the crystal may be unstable against one.", "The values with spin–orbit coupling rest on a further run, with no atom moved. All the others leave it out. In our tests on four compounds of Pb, formation energies lay 0.12 eV per atom below measured enthalpies on average without the coupling, and 0.03 below with it.", "The hull is built from a list of measured and predicted phases of these elements, in the same method. Most of those were relaxed by a learned potential and then loosely by DFT, which in a few left the potential's cell as it was.", "In our tests the cohesive energies of 22 transition metals missed by 0.4 eV per atom on average, and a compound carries its elements' errors in proportion.", "Without spin–orbit coupling, which lowers free atoms of Tl, Pb, Bi and Po, the cohesive energy is too high.", "A label such as F1 counts that element's sites, in the structure's order.", "The formation energy is relative to fcc Pb, fcc Cu, H₂ molecules and F₂ molecules.", "Our list of phases has no other structure of this formula, so none was compared.", "r²SCAN puts Cu's and Ag's filled d levels too high, so such a compound's gap is typically 1 to 2 eV too narrow, and can close."], "values": {"formation_energy_eV_per_atom": -1.933, "energy_above_hull_meV_per_atom": 71, "cohesive_energy_eV_per_atom": 3.52, "band_gap_eV": 1.14, "gap_is_direct": false, "least_direct_gap_eV": 1.25, "density_g_per_cm3": 5.63, "volume_Å3_per_atom": 12.63, "magnetic_order": "none", "formation_energy_with_spin_orbit_eV_per_atom": -1.889, "band_gap_with_spin_orbit_eV": 1.11, "least_direct_gap_with_spin_orbit_eV": 1.23, "dimensions_of_bonding": 3, "is_polar": false, "nearest_neighbours_Å": {"H–F": 1.15, "Cu–F": 1.76, "Pb–F": 2.48}, "neighbours": {"Pb": "8 F at 2.48 to 2.66 Å [PbF₈ cube]", "Cu": "4 F at 1.76 Å [CuF₄ square]", "H": "2 F at 1.15 Å (180° apart)", "F1": "1 Cu at 1.76 Å and 1 Pb at 2.48 Å (Cu–F–Pb 139°)", "F2": "1 Cu at 1.76 Å and 1 Pb at 2.54 Å (Cu–F–Pb 111°)", "F3": "1 H at 1.15 Å and 2 Pb at 2.61 and 2.66 Å (Pb–F–Pb 113°)"}, "shortest_distances_of_other_pairs_Å": {"Pb–Cu": 3.56}, "lowest_mixture_of_other_formulas": [{"formula": "PbF3", "space_group": "C2/m", "share_of_atoms": 0.444, "formation_energy_eV_per_atom": -2.312, "structure_is_from": "our own calculations"}, {"formula": "CuF2", "space_group": "P2_1/c", "share_of_atoms": 0.333, "formation_energy_eV_per_atom": -1.833, "structure_is_from": "the Materials Project"}, {"formula": "HF", "space_group": "Cmc2_1", "share_of_atoms": 0.222, "formation_energy_eV_per_atom": -1.647, "structure_is_from": "our own calculations"}], "energy_above_that_mixture_meV_per_atom": 71}, "structure": {"cell": {"a": 4.403, "b": 4.941, "c": 5.714, "alpha": 96.33, "beta": 112.88, "gamma": 89.82}, "sites": [["Pb", "1a", 0, 0, 0], ["Cu", "1g", 0, 0.5, 0.5], ["H", "1e", 0.5, 0.5, 0], ["F", "2i", 0.1184, 0.619, 0.2674], ["F", "2i", 0.195, 0.1959, 0.4675], ["F", "2i", 0.4563, 0.7089, 0.9259]], "relaxed_in": "r²SCAN", "before_relaxation": {"source": "a calculated one from the Alexandria database", "space_group": "P-1", "cell": {"a": 4.426, "b": 5.071, "c": 5.86, "alpha": 95.45, "beta": 111.43, "gamma": 90.36}, "sites": [["Pb", "1a", 0, 0, 0], ["Cu", "1g", 0, 0.5, 0.5], ["H", "1e", 0.5, 0.5, 0], ["F", "2i", 0.1175, 0.6392, 0.2732], ["F", "2i", 0.1835, 0.2006, 0.4428], ["F", "2i", 0.4616, 0.7113, 0.937]]}}, "notes_on_the_results": {"notes": ["Through its 8 F, Pb shares edges with 2 Pb, and corners with 4 Cu. Through its 4 F, Cu shares corners with 4 Pb.", "No lower state came from starting with parallel or opposed spins.", "The band gap is indirect, from a point near k = (0.51, 0.15, −0.1) to the zone-boundary point k = (0.5, −0.5, 0). The least direct gap lies at a point near k = (0.49, 0.42, −0.05). Here k is in the reciprocal axes of the conventional cell."]}, "run_times": {"relaxation_and_ground_state": ["The learned potential PET-MAD, first guess at the structure, which DFT may not use (9 atoms): 13 s on 4 vCPUs (Intel Xeon).", "r²SCAN single point, 5 runs: from 6 s (9 atoms, 60 k-points, light settings) to 15 s (18 atoms, 32 k-points, spin-polarised, light settings) on 4 vCPUs (Intel Xeon), summing to 51 s.", "r²SCAN relaxation, 2 runs (9 atoms): 10 s (80 k-points, 8 steps) and 19 s (336 k-points, 2 steps) on 16 vCPUs (Intel Xeon).", "r²SCAN single point with band energies (9 atoms, 80 k-points, bands at 331 k-points): 8 s on 16 vCPUs (Intel Xeon).", "r²SCAN single point with band energies, 2 runs (9 atoms, 80 k-points): 12 s (bands at 30 k-points) and 16 s (bands at 76 k-points) on 4 vCPUs (Intel Xeon).", "r²SCAN+SOC single point with band energies (9 atoms, 60 k-points, bands at 15 k-points): 11 s on 16 vCPUs (Intel Xeon).", "Together these used 19 vCPU-minutes."]}}